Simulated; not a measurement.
{"step": "CCHCH2CCCHCHC* + O* → CCHCHCCCH2CC* + OH*", "face": "Ir(211)", "about": "Part of a network of reactions for the thermal atomic layer deposition of Ir on itself. The slab was cut from the crystal at rev-vdW-DF2's lattice (a = 3.859 Å), and is 8.5 Å thick, with its lowest 50% of atoms held. It has (111) terraces three atoms wide, between (100) steps. In rev-vdW-DF2's tests of this slab with Cl, CO and an adatom, a finer k-mesh than the energies' moved an energy of adsorption by up to 0.008 eV (0.4%), a wider cell (where the site was the same) by 0.009 eV (0.5%), and more held layers by 0.02 eV (1.2%), where the percentages are of those energies' mean size.", "method": "Plane-wave PAW DFT in our DFT code. rev-vdW-DF2 made the structures and vibrations, from starts that learned potentials proposed, and r²SCAN+rVV10, optB88-vdW and RPBE are single points on those structures. optB88-vdW is close kin to rev-vdW-DF2, so their agreement shows little, and RPBE has no dispersion, so it binds large fragments too weakly. A star marks what is adsorbed. Each fragment is alone in its cell on a clean face, where a film that grows is crowded and rough. Energies are electronic, with no zero-point energy unless they say so. The slab is Ir72, with its lowest 36 atoms held, in a cell of 1.09 nm² by 25 Å, with a dipole correction. Its k-mesh is 2×2 shifted for structures and 3×3 shifted for energies, which are extrapolated from a Gaussian smearing of 0.2 eV. Each energy had a search for lower electronic states. rev-vdW-DF2's also tested for a magnet, and the other methods have spin only where it found one. Wavenumbers are with the slab held still, so by the reduced mass the stretch of a bond to one of its atoms is too low, by up to about half where that atom is much the lighter. Reactants and products are each at their lowest found, and apart, from runs that aren't among those timed here. Atoms count as bonded within 1.22 times the sum of their covalent radii plus 0.1 Å, and hollows of different stacking aren't told apart.", "search": "The learned potential PET-MAD began 18 scans and 40 guesses with the bonds half made, and refined the lowest, which it also tried at 24 other places. Another learned potential climbed from 32 copies of the lowest tops. DFT tried 2 of the lowest paths, and a lower one may exist. Moves between sites and conformers are taken to be faster than the step. One calculator jumped between all these structures, which is the likely cause of any warning on its trajectory's energy.", "known_errors": ["Against 15 barriers of small molecules on Ru, Rh, Ir and NiAl, derived from measurements (three are those of functionals that match molecular beams, one of them RPBE), the mean absolute error was 0.41 eV (46% of the mean size) in rev-vdW-DF2, 0.50 (55%) in r²SCAN+rVV10, 0.35 (39%) in optB88-vdW and 0.16 (18%) in RPBE. On average rev-vdW-DF2 put the 7 from the gas 0.56 eV (77%) too low, the 5 splittings on the surface 0.29 eV (31%) too low and the 3 recombinations 0.28 eV (22%) too high. In rev-vdW-DF2, 29 differences between them of over 0.2 eV (0.87 on average) were 58% off, and 86% had the right sign. So rev-vdW-DF2 missed our pass mark (0.2 eV and 25%, with differences under 50% off and 85% right in sign). RPBE met it. Trends between faces are barely tested. No measured case had a halogen, a precursor or a large ligand, or was on Mo or a silicide.", "A random 162 steps were searched again on PET-MAD alone, about three times as hard and from another seed. In rev-vdW-DF2 its top was over 0.1 eV lower (about 14% of a typical barrier) in 24, and that much higher in 11. Only 10 of the lower ones were converged saddles that lead to the products, and those were at most 0.5 eV lower.", "As a test of the program alone, VASP made r²SCAN+rVV10 single points on the same structures for 1099 steps of smaller fragments without spin. Its barriers differed from our DFT code's by a mean 0.004 eV (0.6% of their mean size), and by at most 0.03."], "outcome": "The top is a saddle that was converged on DFT's forces, with a negative curvature along its mode. DFT relaxations from its two sides gave the structures before and after it. Those could stop at 0.05 eV/Å, so either may be a shelf and no true minimum.", "top_above_the_reactants_eV": {"rev-vdW-DF2": 1.93, "r²SCAN+rVV10": 2.03, "optB88-vdW": 1.97, "RPBE": 2.05, "range": "0.12 eV, 6% of their mean size (0.10 eV without RPBE)"}, "reaction_energy_eV": {"rev-vdW-DF2": 0.43, "r²SCAN+rVV10": 0.52, "optB88-vdW": 0.23, "RPBE": -0.22, "range": "0.74 eV, 211% of their mean size (0.29 eV without RPBE)", "signs": "differ, but only by RPBE's"}, "rates": {"about": "By transition-state theory, at kT/h over the highest in free energy of the top and the two sides, with no tunnelling, diffusion or count of equivalent paths. Where two fragments meet, a constant is per site, and is to be multiplied by both coverages. The adsorbate's atoms vibrate harmonically on a rigid slab, with imaginary modes and those under 50 cm⁻¹ raised to that, which understates the entropy of what is loosely bound.", "°C": [200, 300, 400], "forward": {"rev-vdW-DF2_zero_point_change_to_the_top_eV": -0.14, "rev-vdW-DF2_prefactor_over_the_top_at_300_°C_per_s": "7.5e+12", "log10_rate_constant_per_s": {"rev-vdW-DF2": [-6.2, -2.8, -0.5], "r²SCAN+rVV10": [-7.3, -3.7, -1.2], "optB88-vdW": [-6.7, -3.2, -0.8], "RPBE": [-7.5, -3.9, -1.4], "range": [1.3, 1.1, 0.9], "range_without_RPBE": [1.1, 0.9, 0.7]}}, "backward": {"rev-vdW-DF2_zero_point_change_to_the_top_eV": -0.12, "rev-vdW-DF2_prefactor_over_the_top_at_300_°C_per_s": "3.2e+11", "log10_rate_constant_per_s": {"rev-vdW-DF2": [-3.1, -0.6, 1.2], "r²SCAN+rVV10": [-3.2, -0.7, 1.1], "optB88-vdW": [-5.8, -2.8, -0.7], "RPBE": [-11.3, -7.4, -4.6], "range": [8.2, 6.8, 5.8], "range_without_RPBE": [2.7, 2.2, 1.9]}}}, "in_rev-vdW-DF2": {"apart": {"CCHCH2CCCHCHC*": "C to 3 Ir (×2); C to 1 Ir (×3); C to 2 Ir (×2)", "O*": "O to 2 Ir", "CCHCHCCCH2CC*": "C to 3 Ir; C to 2 Ir (×2); C to 1 Ir (×2)", "OH*": "O to 2 Ir"}, "along_the_path": {"before": {"eV_against_the_top_on_the_structures_mesh": -1.47, "parting_C11–H12_Å": 1.1, "forming_H12–O14_Å": 2.9, "bonded": "C to 3 Ir (×2); C to 1 Ir (×3); C to 2 Ir (×2); O to 2 Ir"}, "top": {"eV_against_the_top_on_the_structures_mesh": 0.0, "parting_C11–H12_Å": 1.46, "forming_H12–O14_Å": 1.25, "bonded": "C to 3 Ir (×2); C to 1 Ir (×3); C to 2 Ir (×2); O to 2 Ir"}, "after": {"eV_against_the_top_on_the_structures_mesh": -0.74, "parting_C11–H12_Å": 2.99, "forming_H12–O14_Å": 0.98, "bonded": "C to 3 Ir (×2); C to 1 Ir (×3); C to 2 Ir (×2); O to 2 Ir"}}, "at_the_top": {"bonds_to_the_slab_Å": {"C1–Ir(s)": [2.0, 2.01, 2.08], "C2–Ir(s)": [2.42], "C4–Ir(s)": [2.19], "C6–Ir(s)": [2.1, 2.18], "C7–Ir(s)": [2.09, 2.11], "C11–Ir(s)": [2.25], "C13–Ir(s)": [1.93, 2.03, 2.22], "O14–Ir(s)": [2.02, 2.11]}, "own_bonds_Å": {"C1–C2": 1.45, "C2–C4": 1.46, "C4–C6": 1.45, "C6–C7": 1.46, "C7–C8": 1.55, "C8–C11": 1.53, "C11–C13": 1.37, "H12–O14": 1.25}, "bader_charge_e": -1.57, "bader_charges_e": {"C1": -0.34, "C2": -0.05, "C4": -0.07, "C6": -0.2, "C7": -0.19, "C8": 0.08, "C11": -0.22, "C13": -0.38, "O14": -0.86}, "work_function_eV": {"clean": 5.53, "with_it": 4.94}, "d_band_centre_of_the_bonded_atoms_when_clean_eV": -2.11, "largest_move_of_a_slab_atom_Å": 0.2, "wavenumbers_cm-1": "1568i 192 237 252 282 306 313 341 346 398 421 436 472 499 512 541 545 585 628 660 687 785 826 874 921 948 977 1042 1106 1141 1179 1199 1224 1282 1344 1377 1407 1494 2905 2963 3040 3056", "structure_Å": "C1 0.00 0.00 0.14; C2 -0.56 -0.64 1.32; H3 0.09 -1.01 2.12; C4 -1.88 -0.09 1.65; H5 -2.29 -0.20 2.66; C6 -2.43 0.85 0.70; C7 -3.49 1.85 0.73; C8 -3.68 2.94 1.81; H9 -4.76 3.12 1.93; H10 -3.30 2.57 2.78; C11 -2.98 4.25 1.46; H12 -2.69 5.61 1.90; C13 -1.79 4.19 0.80; O14 -2.00 6.63 1.66; Ir(s) -1.46 0.73 -1.16; Ir(s) 0.70 -1.09 -1.38; Ir(s) 1.09 1.53 -0.58; Ir(s) -2.91 7.61 0.15; Ir(s) -2.97 -1.18 0.09; Ir(s) -3.55 2.42 -1.30; Ir(s) -5.03 0.63 0.00; Ir(s) -3.29 4.98 -0.64; Ir(s) -0.94 3.30 -0.69; Ir(s) -0.80 5.83 0.12"}}, "run_times": ["a search for a fragment's poses with the learned potential PET-MAD (85 atoms): 1,038 s on 16 vCPUs (Intel Xeon).", "a search for a step's saddles with the learned potential PET-MAD (86 atoms): 503 s on 16 vCPUs (AMD EPYC).", "rev-vdW-DF2 search for a saddle and its ends in our DFT code, with the learned potential PET-MAD choosing the steps, 2 runs (86 atoms): 806 to 1,531 s each on 16 vCPUs (Intel Xeon).", "rev-vdW-DF2 relaxation of a slab in our DFT code (72 atoms): 37 s on 16 vCPUs (AMD EPYC).", "rev-vdW-DF2 single point on a slab in our DFT code, with a search for lower electronic states, 3 runs (72 to 86 atoms): 23 to 367 s each on 16 vCPUs (AMD EPYC).", "r²SCAN+rVV10 single point on a slab in our DFT code, with a search for lower electronic states, 2 runs (72 to 86 atoms): 120 to 301 s each on 16 vCPUs (AMD EPYC, Intel Xeon).", "optB88-vdW single point on a slab in our DFT code, with a search for lower electronic states, 2 runs (72 to 86 atoms): 48 to 93 s each on 16 vCPUs (AMD EPYC, Intel Xeon).", "RPBE single point on a slab in our DFT code, with a search for lower electronic states, 2 runs (72 to 86 atoms): 37 to 252 s each on 16 vCPUs (AMD EPYC, Intel Xeon).", "searches for saddles and their ends with a learned potential, and not DFT (86 atoms): 28 s on one shared H100.", "rev-vdW-DF2 force constants of an adsorbate by finite differences in our DFT code, 3 runs (86 atoms): 347 to 800 s each on 16 vCPUs (AMD EPYC, Intel Xeon)."]}